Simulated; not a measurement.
{"formula": "Ca3Ga2Ge3O12", "space_group": "Ia-3d", "property": "phonon spectrum", "method": {"name": "harmonic phonons by finite displacements in r²SCAN", "program": "The DFT code for the forces and phonopy 4.13 for the interpolation, with our own scripts for the force constants and sums", "known_error": "In our tests of r²SCAN on insulators without moments, the highest optical frequency at Γ, without any longitudinal shift, was typically 1.3% from the measured one (91 crystals) and the entropy at 298 K 1.2% (62), with nine in ten within about 6 and 4%, but one soft polar mode was 30% too low."}, "notes": ["The force constants are from frozen waves at 2 distinct wavevectors, on a superlattice that is at least 12 Å across.", "The LO–TO splitting is from Born charges and ε∞ found by perturbation theory with r²SCAN.", "The sums over the modes are given whether or not the crystal survives to each temperature, and leave out anharmonicity and thermal expansion.", "An instability between the calculated wavevectors could be missed, as could a weak one to a uniform strain.", "The Debye temperature is that of a Debye spectrum with the same mean frequency, and can lie far from the usual one, which rests on the sound waves.", "The dispersion's lines are in the reciprocal axes of the conventional cell, and run from Γ up to the wave that doubles the primitive cell. A point with * is interpolated, which is least sure for the lowest branches, and can make a real mode imaginary. At ζ = 0 the longitudinal modes have their shift for that direction. Only the lowest and the highest modes are listed, and … stands for the rest.", "The remaining notes are on the crystal's structure and ground state.", "The gap in r²SCAN is typically 20 to 30% too narrow, by our tests."], "structure": {"cell": {"a": 12.254}, "sites": [["Ca", "24c", 0.125, 0, 0.25], ["Ga", "16a", 0, 0, 0], ["Ge", "24d", 0.375, 0, 0.25], ["O", "96h", 0.0335, 0.0503, 0.6507]], "relaxed_in": "r²SCAN", "starting_structure": "a measured one from the Crystallography Open Database"}, "values": {"has_imaginary_modes": false, "highest_frequency_cm-1": 828, "optical_frequencies_at_gamma_cm-1": [116, 116, 116, 121, 121, 121, 124, 124, 124, 141, 141, 142, 148, 148, 148, 150, 150, 151, 151, 151, 152, 152, 152, 161, 162, 162, 162, 163, 163, 163, 167, 167, 167, 174, 174, 174, 181, 181, 181, 181, 181, 181, 186, 186, 186, 190, 190, 190, 197, 204, 204, 206, 206, 206, 209, 209, 209, 227, 227, 227, 230, 230, 230, 240, 240, 240, 242, 242, 242, 243, 248, 248, 248, 249, 249, 260, 260, 260, 264, 268, 268, 268, 275, 275, 275, 281, 281, 281, 292, 292, 292, 292, 292, 300, 300, 303, 303, 303, 312, 312, 312, 313, 313, 313, 314, 314, 325, 330, 330, 330, 332, 332, 333, 335, 336, 337, 337, 337, 340, 340, 340, 345, 345, 345, 347, 347, 347, 350, 350, 352, 352, 352, 375, 375, 375, 379, 384, 384, 384, 384, 385, 385, 385, 395, 395, 395, 400, 400, 409, 409, 409, 417, 417, 417, 432, 432, 432, 437, 437, 444, 444, 444, 458, 471, 471, 474, 474, 486, 486, 486, 488, 488, 488, 490, 490, 490, 490, 490, 491, 491, 491, 494, 498, 498, 498, 512, 512, 512, 536, 655, 655, 655, 662, 662, 662, 676, 676, 676, 682, 682, 682, 684, 684, 684, 700, 700, 700, 704, 704, 717, 717, 724, 724, 724, 747, 747, 747, 748, 748, 748, 751, 751, 773, 773, 779, 780, 780, 780, 790, 790, 790, 792, 800, 817, 828, 828, 828], "frequencies_at_zone_boundary_cm-1": {"H": [96, 96, 96, 96, 96, 96, 101, 101, 101, 101, 112, 112, 149, 149, 149, 149, 149, 149, 156, 156, 156, 156, 165, 165, 165, 165, 165, 165, 169, 169, 169, 169, 171, 171, 175, 175, 175, 175, 175, 175, 181, 181, 181, 181, 181, 181, 190, 190, 190, 190, 190, 190, 193, 193, 193, 193, 199, 199, 212, 212, 212, 212, 212, 212, 230, 230, 242, 242, 248, 248, 248, 248, 248, 248, 253, 253, 253, 253, 253, 253, 260, 260, 260, 260, 282, 282, 282, 282, 282, 282, 286, 286, 286, 286, 286, 286, 309, 309, 309, 309, 309, 309, 311, 311, 311, 311, 323, 323, 330, 330, 330, 330, 330, 330, 335, 335, 335, 335, 335, 335, 340, 340, 345, 345, 345, 345, 354, 354, 354, 354, 354, 354, 359, 359, 359, 359, 359, 359, 378, 378, 378, 378, 378, 378, 392, 392, 394, 394, 394, 394, 402, 402, 402, 402, 402, 402, 448, 448, 448, 448, 448, 448, 462, 462, 462, 462, 462, 462, 474, 474, 474, 474, 474, 474, 486, 486, 486, 486, 494, 494, 494, 494, 494, 494, 504, 504, 514, 514, 514, 514, 514, 514, 656, 656, 656, 656, 678, 678, 678, 678, 683, 683, 683, 683, 683, 683, 693, 693, 693, 693, 693, 693, 731, 731, 731, 731, 731, 731, 737, 737, 771, 771, 771, 771, 771, 771, 776, 776, 776, 776, 776, 776, 802, 802, 815, 815, 815, 815, 815, 815]}, "dispersion_cm-1": {"(ζ, 0, 0)": {"ζ = 0": [0, 0, 0, 116, 116, 116, 121, 121, 121, 124, 124, 124, 141, 141, 142, 148, 148, 148, 150, 150, 151, 151, 151, 152, 152, 152, 161, 162, 162, 162, 163, 163, 163, "…", 792, 800, 800, 817, 828, 828, 828], "ζ = 1/2*": [53, 53, 95, 105, 106, 110, 110, 110, 115, 115, 123, 130, 130, 133, 137, 137, 149, 151, 153, 154, 154, "…", 803, 810, 817, 824, 824, 825], "ζ = 1": [96, 96, 96, 96, 96, 96, 101, 101, 101, 101, 112, 112, 149, 149, 149, 149, 149, 149, 156, 156, 156, 156, 165, 165, 165, 165, 165, 165, 169, 169, 169, 169, 171, 171, 175, 175, 175, 175, 175, 175, 181, 181, 181, 181, 181, 181, 190, 190, 190, 190, 190, 190, 193, 193, 193, 193, 199, 199, 212, 212, 212, 212, 212, 212, 230, 230, "…", 737, 737, 771, 771, 771, 771, 771, 771, 776, 776, 776, 776, 776, 776, 802, 802, 815, 815, 815, 815, 815, 815]}, "(ζ, ζ, 0)": {"ζ = 0": [0, 0, 0, 116, 116, 116, 121, 121, 121, 124, 124, 124, 141, 141, 142, 148, 148, 148, 150, 150, 151, 151, 151, 152, 152, 152, 161, 162, 162, 162, 163, 163, 163, "…", 792, 800, 800, 817, 828, 828, 828], "ζ = 1/4*": [38, 42, 68, 104, 112, 115, 117, 118, 120, 123, 125, 126, 128, 137, 138, "…", 807, 817, 825, 828, 828], "ζ = 1/2*": [73, 73, 81, 81, 114, 114, 119, 119, 124, 124, 125, 125, 130, 130, 137, 137, 144, 144, 149, 149, 156, 156, 156, 156, 157, 157, 162, 162, 166, 166, "…", 782, 782, 797, 797, 806, 806, 819, 819, 827, 827]}, "(ζ, ζ, ζ)": {"ζ = 0": [0, 0, 0, 116, 116, 116, 121, 121, 121, 124, 124, 124, 141, 141, 142, 148, 148, 148, 150, 150, 151, 151, 151, 152, 152, 152, 161, 162, 162, 162, 163, 163, 163, "…", 792, 800, 800, 817, 828, 828, 828], "ζ = 1/2*": [90, 90, 90, 90, 98, 98, 98, 98, 136, 136, 136, 136, 138, 138, 138, 138, 147, 147, 147, 147, 150, 150, 150, 150, 165, 165, 165, 165, 167, 167, 167, 167, 172, 172, 172, 172, 173, 173, 173, 173, 183, 183, 183, 183, 186, 186, 186, 186, 189, 189, 189, 189, 193, 193, 193, 193, 203, 203, 203, 203, "…", 764, 764, 764, 764, 770, 770, 770, 770, 773, 773, 773, 773, 802, 802, 802, 802, 824, 824, 824, 824], "ζ = 1": [96, 96, 96, 96, 96, 96, 101, 101, 101, 101, 112, 112, 149, 149, 149, 149, 149, 149, 156, 156, 156, 156, 165, 165, 165, 165, 165, 165, 169, 169, 169, 169, 171, 171, 175, 175, 175, 175, 175, 175, 181, 181, 181, 181, 181, 181, 190, 190, 190, 190, 190, 190, 193, 193, 193, 193, 199, 199, 212, 212, 212, 212, 212, 212, 230, 230, "…", 737, 737, 771, 771, 771, 771, 771, 771, 776, 776, 776, 776, 776, 776, 802, 802, 815, 815, 815, 815, 815, 815]}}, "density_of_states": {"bin_width_cm-1": 50, "percent_of_modes": [0, 2, 6, 15, 8, 9, 14, 9, 4, 10, 3, 0, 0, 7, 4, 6, 2]}, "mean_frequency_cm-1": 385, "mean_frequency_by_element_cm-1": {"Ca": 234, "Ga": 228, "Ge": 302, "O": 470}, "debye_temperature_of_the_mean_frequency_K": 739, "widest_gap_cm-1": 119, "branch_groups": [{"branches": 192, "range_cm-1": [0, 536], "kinetic_energy_percent": {"O": 53, "Ca": 19, "Ge": 16, "Ga": 12}}, {"branches": 48, "range_cm-1": [655, 828], "kinetic_energy_percent": {"O": 88, "Ge": 12}}], "zero_point_energy_meV_per_atom": 71.6, "vibrational_free_energy_meV_per_atom": {"50 K": 72, "100 K": 71, "200 K": 64, "298 K": 49, "600 K": -29, "1000 K": -188}, "vibrational_entropy_J_per_K_mol_atoms": {"50 K": 0.6, "100 K": 3.2, "200 K": 10.5, "298 K": 17.1, "600 K": 31.8, "1000 K": 43.9}, "isochoric_heat_capacity_J_per_K_mol_atoms": {"50 K": 1.7, "100 K": 6.7, "200 K": 14.4, "298 K": 18.5, "600 K": 22.9, "1000 K": 24.2}, "isochoric_specific_heat_at_298_K_J_per_g_K": 0.553, "mean_on_site_force_constant_N_per_m": {"Ca": 148, "Ga": 257, "Ge": 568, "O": 244}, "rms_displacement_along_one_axis_at_298_K_Å": {"Ca": 0.074, "Ga": 0.062, "Ge": 0.057, "O": 0.073}, "rms_displacement_along_one_axis_at_0_K_Å": {"Ca": 0.046, "Ga": 0.036, "Ge": 0.033, "O": 0.053}}, "measured": ["Measured: Debye temperature 565 K (garnet, single crystal, from elastic constants, from measured elastic constants, Brillouin scattering)."], "ground_state": {"method": "r²SCAN", "program": "dft", "energy_above_hull_meV_per_atom": 0, "magnetic_order": "none"}, "notes_on_the_results": {"notes": ["The optical frequencies at Γ are without the shift of the longitudinal modes, which takes none above the highest.", "The zone's boundary is listed only where a wave doubles the cell. The softest mode there has 30% of its kinetic energy on Ge, 26% on Ga, 24% on O and 20% on Ca."]}, "run_times": {"this_property": ["r²SCAN single point (80 atoms, 16 k-points): 52 s on 4 vCPUs (AMD EPYC).", "r²SCAN single point, 18 runs: from 34 s (80 atoms, 16 k-points) to 1.8 min (160 atoms, 2×2×2 k-mesh) on 16 vCPUs, summing to 16 min.", "r²SCAN DFPT permittivity and Born charges with their ground state (80 atoms, 3×3×3 k-mesh, further k-points of its own for the field's response): 2.2 min on 16 vCPUs (AMD EPYC).", "phonopy, phonon spectrum and thermal properties from given force constants (80 atoms): 13 s on 4 vCPUs (AMD EPYC).", "phonopy, phonon density of states from given force constants (80 atoms): 3 s on 4 vCPUs (AMD EPYC).", "phonopy, phonon dispersion from given force constants (80 atoms): 3 s on 4 vCPUs (AMD EPYC).", "Together these used 5.1 vCPU-hours."]}}